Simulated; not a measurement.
{"formula": "Ba2ScWO6", "space_group": "C2/m", "property": "electric field gradients and quadrupole couplings", "method": {"name": "r²SCAN+U (U = 3 eV on W)", "program": "dft", "known_error": "In our tests on 74 crystals, none a known magnet or with a U, 83 quadrupole couplings lay typically 10% from the measured ones, but small ones can be far off, and in four salts with nearly degenerate d orbitals Fe's Mössbauer splittings were mostly 1.6 to 3 times too large."}, "notes": ["The gradients are for atoms at rest. Vzz is the tensor's principal value of largest size. A coupling is the size of eQVzz/h, for the isotope's tabulated quadrupole moment Q (Stone, IAEA, INDC(NDS)-0833, 2021). A site's number counts its element's sites in the structure's order.", "Spin–orbit coupling is left out, which can move the gradients at and beside W. In our tests it moved some heavy elements' by next to nothing, and Bi's in Bi₂Se₃ by over half.", "We haven't compared a gradient at W1 and W2 with measurement, so the known error doesn't cover it.", "The gradients are those of the magnetic state, whose order, uneven filling of the orbitals or slight distortion can give a site a gradient or an asymmetry that the structure's symmetry forbids. Where it makes a site's atoms differ, the largest is given. An NQR line leaves out the hyperfine field of that order, which would split it.", "The remaining notes are on the crystal's structure and ground state.", "The gap in r²SCAN+U may be too narrow, but a U on Mo or W can also open a gap in a crystal that is really a metal.", "The magnetic orders were compared without spin–orbit coupling, which is strong on W, and can change which is lowest.", "r²SCAN+U can choose the wrong magnetic order, or give one to a crystal that really has none.", "A U can give moments to a compound with one d electron that really has none, as it does the metal SrVO₃, and VO₂, whose ions really pair.", "With a U, an order of the d orbitals can distort a crystal far more than it really does."], "caution": "Some of these results are doubtful; see the notes after them.", "structure": {"cell": {"a": 10.175, "b": 5.934, "c": 10.236, "beta": 110.06}, "sites": [["Ba", "4i", 0.1291, 0, 0.392], ["Ba", "4i", 0.2841, 0, 0.8444], ["Sc", "4i", 0.4051, 0, 0.2174], ["W", "2a", 0, 0, 0], ["W", "2d", 0, 0.5, 0.5], ["O", "4i", 0.1873, 0, 0.1293], ["O", "4i", 0.389, 0, 0.6271], ["O", "8j", 0.0549, 0.2417, 0.8898], ["O", "8j", 0.1197, 0.2682, 0.6202]], "relaxed_in": "r²SCAN+U (U = 3 eV on W)", "starting_structure": "a calculated one from the Alexandria database"}, "values": {"sites": {"Ba1": {"Vzz_1e21_V_per_m2": -2.45, "asymmetry": 0.53, "isotope": "137Ba", "quadrupole_coupling_size_MHz": 14.0, "highest_NQR_line_MHz": 7.31}, "Ba2": {"Vzz_1e21_V_per_m2": -1.21, "asymmetry": 0.6, "isotope": "137Ba", "quadrupole_coupling_size_MHz": 6.89, "highest_NQR_line_MHz": 3.65}, "Sc": {"Vzz_1e21_V_per_m2": 0.83, "asymmetry": 0.37, "Vzz_axis": "towards a neighbouring O", "isotope": "45Sc", "quadrupole_coupling_size_MHz": 4.43, "highest_NQR_line_MHz": 0.936}, "W1": {"Vzz_1e21_V_per_m2": 4.18, "asymmetry": 0.31}, "W2": {"Vzz_1e21_V_per_m2": -39.0, "asymmetry": 0.09}, "O1": {"Vzz_1e21_V_per_m2": -0.33, "asymmetry": 0.65, "isotope": "17O", "quadrupole_coupling_size_MHz": 0.206, "highest_NQR_line_MHz": 0.058}, "O2": {"Vzz_1e21_V_per_m2": -1.9, "asymmetry": 0.95, "isotope": "17O", "quadrupole_coupling_size_MHz": 1.18, "highest_NQR_line_MHz": 0.314}, "O3": {"Vzz_1e21_V_per_m2": -2.26, "asymmetry": 0.95, "isotope": "17O", "quadrupole_coupling_size_MHz": 1.4, "highest_NQR_line_MHz": 0.373}, "O4": {"Vzz_1e21_V_per_m2": -1.12, "asymmetry": 0.68, "isotope": "17O", "quadrupole_coupling_size_MHz": 0.694, "highest_NQR_line_MHz": 0.194}}}, "ground_state": {"method": "r²SCAN+U", "program": "dft", "energy_above_hull_meV_per_atom": 83, "magnetic_order": "antiferromagnetic"}, "notes_on_the_results": {"notes": ["Where the asymmetry is near 1, Vzz's sign and axis say little.", "The remaining notes are on the crystal's structure and ground state.", "The crystal's relaxation began in space group R-3m with 20 atoms in the primitive cell, and didn't keep that symmetry.", "Another structure of this formula, one from Alexandria in space group R-3m, lies 69 meV per atom below the crystal.", "The lowest calculated mixture of competing phases rests on the fitted energy of W, with which that metal's compounds are usually off by 0.1 eV for each of its atoms, and seldom by over 0.3. Alloys and other metal-rich compounds of W are left out in r²SCAN+U, and one of them might lower the mixture.", "The electrons with a U may settle in several states, and this is the lowest that a search found in this cell."]}, "run_times": {"this_property": ["r²SCAN+U single point with electric field gradients (40 atoms, 100 k-points, spin-polarised): 87 s on 16 vCPUs (AMD EPYC)."]}}